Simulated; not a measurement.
{"formula": "Hf3NiRhPdAl3", "space_group": "P-6", "property": "orbital make-up of the electronic states", "method": {"name": "r²SCAN, with Löwdin's projections of the states", "program": "our DFT code", "known_error": "In our tests on 61 crystals, our DFT code and VASP agreed within 0.05 eV on a centre and 1 point on a share nine times in ten, but another choice of orbitals often changes a share by 10 to 60% of itself, and typically moves a centre by 0.1 eV, or by 0.3 for an early metal's d and 0.7 for a metal's p."}, "notes": ["Our DFT code projects the states on free atoms' orbitals, made orthogonal by Löwdin's method, and our own script averages over energy, so counts and shares are approximate.", "A shell's centre is the mean energy of the middle 80% of its filled states, over all its element's atoms, and its marks are the means around their 10% and 90% points. Its count includes its share of the bonds, so a formally empty shell has one too.", "Energies are from the Fermi level, and states are counted down to −12 eV, or −17 for Hf 5d and Al 3p. A shell may have gaps between its marks, so its centre is a mean and needn't be a level. Weight in a distant band can pull a mark far out, and the centre too.", "Densities of states are of both spins, and are converged to about 5%, except beside narrow peaks and in dips. Those at the Fermi level are averaged over about 0.1 eV, so beside a steep edge they take in its tail.", "The rest of the states lies in shells that aren't named, such as most elements' outer s, or in no orbital, as between the atoms. Most metals' empty p shells aren't projected on, so their neighbours' counts and shares take in part of that weight.", "These states are calculated without spin–orbit coupling, which would split Hf 5d."], "structure": {"cell": {"a": 7.143, "c": 3.364}, "sites": [["Hf", "3j", 0.0086, 0.4025, 0], ["Ni", "1a", 0, 0, 0], ["Rh", "1d", "1/3", "2/3", 0.5], ["Pd", "1f", "2/3", "1/3", 0.5], ["Al", "3k", 0.2496, 0.2467, 0.5]], "relaxed_in": "r²SCAN", "starting_structure": "a calculated one from the Open Quantum Materials Database"}, "values": {"filled_shells": {"Hf 5d": {"electrons_per_atom": 3.0, "centre_eV": -2.62, "lower_mark_eV": -5.5, "upper_mark_eV": -0.4}, "Ni 3d": {"electrons_per_atom": 8.9, "centre_eV": -2.28, "lower_mark_eV": -3.4, "upper_mark_eV": -1.1}, "Rh 4d": {"electrons_per_atom": 8.2, "centre_eV": -3.32, "lower_mark_eV": -4.6, "upper_mark_eV": -1.8}, "Pd 4d": {"electrons_per_atom": 9.1, "centre_eV": -4.13, "lower_mark_eV": -5.1, "upper_mark_eV": -2.6}, "Al 3p": {"electrons_per_atom": 2.4, "centre_eV": -3.07, "lower_mark_eV": -6.5, "upper_mark_eV": -0.5}}, "states_at_the_fermi_level_per_eV_per_atom": 0.3, "mean_states_per_eV_per_atom_in_ranges_from_the_fermi_level": {"−1.5 to 0 eV": 0.63, "−0.3 to 0 eV": 0.52, "0 to 0.3 eV": 0.23, "0 to 1.5 eV": 0.45}, "shares_at_the_fermi_level_percent": {"Hf 5d": 46, "Al 3p": 20, "Rh 4d": 9, "Ni 3d": 8, "Pd 4d": 5, "the rest": 13}, "states_at_the_fermi_level_per_eV_per_atom_of_its_element": {"Hf 5d": 0.42, "Ni 3d": 0.21, "Rh 4d": 0.24, "Pd 4d": 0.12, "Al 3p": 0.18}}, "ground_state": {"method": "r²SCAN", "program": "our DFT code", "energy_above_hull_meV_per_atom": 0, "magnetic_order": "none"}, "notes_on_the_results": {"notes": ["Within 1.5 eV of the Fermi level the density of states, per eV and atom and averaged over about 0.1 eV, is highest (0.78) at −0.45 eV. Within 1.5 eV of the Fermi level it is lowest (0.22) at +0.20 eV."]}, "run_times": {"this_property": ["Our DFT code, r²SCAN single point with density of states (9 atoms, 396 k-points, 2,420-point k-mesh for the density of states): 31 s on 16 vCPUs (AMD EPYC)."]}}